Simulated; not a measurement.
{"formula": "Ti3MoZn2", "space_group": "Cmmm", "property": "relaxed structure and formation energy", "method": {"name": "r²SCAN", "program": "dft", "known_error": "On alloys and other crystals with few anions or none in our tests, it missed measured formation enthalpies by 0.05 eV per atom and volumes by 1.5% on average. Its competing phases and elements may have used any of our builds. Put on one zero, their energies agreed within 0.13 meV per atom in nine of ten, but about one magnetic run in fifty ended in another state."}, "notes": ["A learned potential took the relaxation's first steps, and DFT finished it. No distortion of lower symmetry was looked for, except any that an order of spins or orbitals brings, so the crystal may be unstable against one.", "The hull is built from a list of measured and predicted phases of these elements, in the same method. Most of those were relaxed by a learned potential and then loosely by DFT, which in a few left the potential's cell as it was.", "In our tests the cohesive energies of 22 transition metals missed by 0.4 eV per atom on average, and a compound carries its elements' errors in proportion.", "The states at the Fermi level are averaged over about 0.1 eV.", "A label such as Ti1 counts that element's sites, in the structure's order.", "The formation energy is relative to ω-Ti (lower in r²SCAN than its usual form), bcc Mo and hcp Zn."], "caution": "Some of these results are doubtful; see the notes after them.", "values": {"formation_energy_eV_per_atom": -0.228, "energy_above_hull_meV_per_atom": 2, "cohesive_energy_eV_per_atom": 4.0, "band_gap_eV": 0.0, "states_at_fermi_level_per_eV_per_atom": 0.96, "unenhanced_sommerfeld_coefficient_mJ_per_K2_per_mol_of_atoms": 2.27, "density_g_per_cm3": 6.61, "volume_Å3_per_atom": 15.5, "magnetic_order": "none", "dimensions_of_bonding": 3, "is_polar": false, "nearest_neighbours_Å": {"Ti–Mo": 2.66, "Ti–Zn": 2.71}, "neighbours": {"Ti1": "2 Mo at 2.66 Å, 6 Zn (2 at 2.71 and 4 at 2.73 Å) and 6 Ti (1 at 3.06, 1 at 3.15 and 4 at 3.19 Å)", "Ti2": "3 Mo (2 at 2.69 and 1 at 2.71 Å), 5 Zn at 2.72 to 2.79 Å and 6 Ti at 2.99 to 3.22 Å", "Mo": "8 Ti (2 at 2.66, 4 at 2.69 and 2 at 2.71 Å), 4 Zn (2 at 3.10 and 2 at 3.12 Å) and 2 Mo at 3.25 Å", "Zn1": "8 Ti (4 at 2.71 and 4 at 2.72 Å), 2 Zn at 3.10 Å and 4 Mo at 3.12 Å", "Zn2": "8 Ti (4 at 2.73 and 4 at 2.79 Å) and 6 Zn (2 at 3.10 and 4 at 3.16 Å)", "Zn3": "8 Ti (4 at 2.73 and 4 at 2.75 Å), 2 Mo at 3.10 Å and 4 Zn (2 at 3.16 and 2 at 3.17 Å)"}, "lowest_mixture_of_other_formulas": [{"formula": "Ti2MoZn", "space_group": "P4/mmm", "share_of_atoms": 0.667, "formation_energy_eV_per_atom": -0.214, "structure_is_from": "OQMD"}, {"formula": "TiZn", "space_group": "P4/mmm", "share_of_atoms": 0.333, "formation_energy_eV_per_atom": -0.263, "structure_is_by_analogy": true}], "energy_above_that_mixture_meV_per_atom": 2}, "structure": {"cell": {"a": 4.465, "b": 13.435, "c": 6.203}, "sites": [["Ti", "4k", 0, 0, 0.2465], ["Ti", "8n", 0, 0.3306, 0.2407], ["Mo", "4i", 0, 0.1622, 0], ["Zn", "2b", 0.5, 0, 0], ["Zn", "2c", 0.5, 0, 0.5], ["Zn", "4j", 0, 0.1661, 0.5]], "relaxed_in": "r²SCAN", "before_relaxation": {"source": "a guess, made by putting other elements into another crystal's structure, and relaxing or resizing it with learned potentials", "space_group": "Cmmm", "cell": {"a": 4.458, "b": 13.389, "c": 6.193}, "sites": [["Ti", "4k", 0, 0, 0.2479], ["Ti", "8n", 0, 0.3301, 0.2424], ["Mo", "4i", 0, 0.1617, 0], ["Zn", "2b", 0.5, 0, 0], ["Zn", "2c", 0.5, 0, 0.5], ["Zn", "4j", 0, 0.1647, 0.5]]}}, "notes_on_the_results": {"notes": ["Learned potentials relaxed some other structures of this formula and put them higher, and DFT didn't calculate them, so one may still be lower. The nearest is in space group P4/mmm, and is estimated to lie about 15 meV per atom higher.", "The relaxed crystal is itself among the listed phases, one built by analogy with a form of Hf₃MoZn₂.", "No lower state came from starting with parallel or opposed spins."]}, "run_times": {"relaxation_and_ground_state": ["The learned potential PET-MAD, first guess at the structure, which DFT may not use (12 atoms): 17 s on 4 vCPUs (Intel Xeon).", "r²SCAN single point, 12 runs (12 atoms): from 13 s (162 k-points, light settings) to 43 s (162 k-points, spin-polarised, light settings) on 4 vCPUs (AMD EPYC), summing to 5.8 min.", "r²SCAN single point, 5 runs (spin-polarised, light settings): from 14 s (12 atoms, 162 k-points) to 19 s (24 atoms, 81 k-points) on 16 vCPUs (AMD EPYC), summing to 82 s.", "r²SCAN relaxation (12 atoms, 192 k-points, 5 steps): 12 s on 16 vCPUs (AMD EPYC).", "r²SCAN single point with band energies (12 atoms, 270 k-points, bands at 214 k-points): 10 s on 16 vCPUs (AMD EPYC).", "Together these used 52 vCPU-minutes."]}}